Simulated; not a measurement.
{"formula": "TaNb14Sn", "space_group": "P4/mmm", "property": "orbital make-up of the electronic states", "method": {"name": "r²SCAN, with Löwdin's projections of the states", "program": "our DFT code", "known_error": "In our tests on 61 crystals, our DFT code and VASP agreed within 0.05 eV on a centre and 1 point on a share nine times in ten, but another choice of orbitals often changes a share by 10 to 60% of itself, and typically moves a centre by 0.1 eV, or by 0.3 for an early metal's d and 0.7 for a metal's p."}, "notes": ["Our DFT code projects the states on free atoms' orbitals, made orthogonal by Löwdin's method, and our own script averages over energy, so counts and shares are approximate.", "A shell's centre is the mean energy of the middle 80% of its filled states, over all its element's atoms, and its marks are the means around their 10% and 90% points. Its count includes its share of the bonds, so a formally empty shell has one too.", "Energies are from the Fermi level, and states are counted down to −17 eV. A shell may have gaps between its marks, so its centre is a mean and needn't be a level. Weight in a distant band can pull a mark far out, and the centre too.", "Densities of states are of both spins, and are converged to about 5%, except beside narrow peaks and in dips. Those at the Fermi level are averaged over about 0.1 eV, so beside a steep edge they take in its tail.", "The rest of the states lies in shells that aren't named, such as most elements' outer s, or in no orbital, as between the atoms. Most metals' empty p shells aren't projected on, so their neighbours' counts and shares take in part of that weight.", "These states are calculated without spin–orbit coupling, which would split Sn 5p and Ta 5d."], "values": {"filled_shells": {"Ta 5d": {"electrons_per_atom": 3.9, "centre_eV": -1.76, "lower_mark_eV": -3.3, "upper_mark_eV": -0.4}, "Nb 4d": {"electrons_per_atom": 4.2, "centre_eV": -1.73, "lower_mark_eV": -3.5, "upper_mark_eV": -0.3}, "Sn 5s": {"electrons_per_atom": 1.2, "centre_eV": -8.53, "lower_mark_eV": -8.8, "upper_mark_eV": -5.5}, "Sn 5p": {"electrons_per_atom": 2.9, "centre_eV": -3.35, "lower_mark_eV": -4.8, "upper_mark_eV": -1.0}}, "states_at_the_fermi_level_per_eV_per_atom": 1.14, "mean_states_per_eV_per_atom_in_ranges_from_the_fermi_level": {"−1.5 to 0 eV": 1.35, "−0.3 to 0 eV": 1.31, "0 to 0.3 eV": 0.95, "0 to 1.5 eV": 0.67}, "shares_at_the_fermi_level_percent": {"Nb 4d": 80, "Ta 5d": 5, "Sn 5p": 2, "the rest": 13}, "states_at_the_fermi_level_per_eV_per_atom_of_its_element": {"Ta 5d": 0.83, "Nb 4d": 1.05, "Sn 5s": 0.086, "Sn 5p": 0.3}}, "structure": {"cell": {"a": 6.633, "c": 6.644}, "sites": [["Ta", "1a", 0, 0, 0], ["Nb", "1b", 0, 0, 0.5], ["Nb", "1d", 0.5, 0.5, 0.5], ["Nb", "2e", 0, 0.5, 0.5], ["Nb", "2f", 0, 0.5, 0], ["Nb", "8r", 0.2448, 0.2448, 0.2561], ["Sn", "1c", 0.5, 0.5, 0]], "relaxed_in": "r²SCAN", "starting_structure": "a calculated one from the Alexandria database"}, "ground_state": {"method": "r²SCAN", "program": "our DFT code", "energy_above_hull_meV_per_atom": 35, "magnetic_order": "none"}, "notes_on_the_results": {"notes": ["Within 1.5 eV of the Fermi level the density of states, per eV and atom and averaged over about 0.1 eV, is highest (1.82) at −1.45 eV. It stays above half of that from −2.18 to +0.18 eV, which reaches beyond those 1.5 eV. Within 1.5 eV of the Fermi level it is lowest (0.36) at +1.15 eV."]}, "run_times": {"this_property": ["Our DFT code, r²SCAN single point with density of states (16 atoms, 6×6×6 k-mesh, 10×10×10 k-mesh for the density of states): 20 s on 16 vCPUs (AMD EPYC)."]}}